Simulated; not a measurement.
{"formula": "C3H6ClN3O4", "space_group": "Cmc2_1", "property": "quasiparticle band gap", "method": {"name": "G₀W₀ from r²SCAN, without phonons or spin–orbit coupling", "program": "dft", "known_error": "In our one test on a crystal of molecules or rare-gas atoms, argon, G₀W₀ from r²SCAN was a few tenths of an eV narrower than the measured band gap."}, "notes": ["The DFT code gives the quasiparticle levels, and our own scripts extrapolate them in plane waves and k-points and interpolate them onto a denser mesh of k-points.", "Coordinates of k are in the reciprocal axes of the conventional cell."], "caution": "Some of these results are doubtful; see the notes after them.", "structure": {"cell": {"a": 6.506, "b": 10.282, "c": 9.841}, "sites": [["C", "4a", 0, 0.247, 0], ["C", "8b", 0.1644, 0.1436, 0.0234], ["H", "4a", 0, 0.0381, 0.518], ["H", "4a", 0, 0.0424, 0.1749], ["H", "8b", 0.2346, 0.1098, 0.9295], ["H", "8b", 0.2224, 0.3336, 0.6011], ["O", "4a", 0, 0.2353, 0.766], ["O", "4a", 0, 0.4282, 0.855], ["O", "8b", 0.1668, 0.4, 0.1346], ["N", "4a", 0, 0.0507, 0.0701], ["N", "4a", 0, 0.3107, 0.8613], ["N", "4a", 0, 0.3584, 0.1006], ["Cl", "4a", 0, 0.1644, 0.359]], "relaxed_in": "r²SCAN+rVV10", "starting_structure": "a measured one from the Crystallography Open Database"}, "values": {"band_gap_eV": 6.15, "gap_type": "indirect, but nearly direct", "valence_top_at": "zone-boundary point k = (0, 1, 0)", "conduction_bottom_at": "zone-boundary point k = (0.5, 0.5, 0)", "least_direct_gap_eV": 6.22, "least_direct_gap_at": "zone-boundary point k = (0.5, 0.5, 0)", "numerical_error_eV": 0.06, "quasiparticle_weight_at_valence_top": 0.8, "quasiparticle_weight_at_conduction_bottom": 0.8, "gap_between_the_same_states_in_r²SCAN_eV": 2.6, "gap_between_the_same_states_with_bare_exchange_eV": 12.1}, "ground_state": {"method": "r²SCAN+rVV10", "program": "dft", "energy_above_hull_meV_per_atom": 590, "band_gap_eV": 2.62, "magnetic_order": "none"}, "notes_on_the_results": {"notes": ["G₀W₀ starts from r²SCAN without rVV10, whose gap on this structure is 2.60 eV.", "Other k-points, in another valley or along a flat band, lie so near an edge in energy that whether the gap is direct is too close to tell.", "On 24 k-points, with the screening and the empty bands cut off at 100 eV, G₀W₀'s gap is an unconverged 6.40 eV. Extrapolating the mesh, from 12 and 24 points, changes that by 0.00 eV. Extrapolating the basis, by runs with harder PAW files and cutoffs of up to 260 eV on a coarser mesh, and by a remainder that is fitted to higher cutoffs in small cells, changes it by −0.25 eV. The numerical error is about ±0.06 eV, mostly from the basis.", "G₀W₀ more than doubles r²SCAN's gap, so it depends more than usual on that start. In our tests on 14 such crystals, a start from HSE06 gave 0.1 to 1.3 eV more, with a median of 0.45.", "Excitons absorb light below this gap, in a crystal of molecules or rare-gas atoms by several tenths of an eV to several eV.", "The remaining notes are on the crystal's structure and ground state.", "Its volume ends 5% smaller than in the measured structure from which it began. The calculation leaves out thermal and zero-point expansion."]}, "run_times": {"this_property": ["G₀W₀@r²SCAN quasiparticle energies with their ground state, 3 runs (34 atoms): from 1.8 min (4 k-points, 811 bands, 100 eV screening cutoff) to 8.9 min (12 k-points, 811 bands, 100 eV screening cutoff) on 4 vCPUs (Intel Xeon), summing to 15 min.", "G₀W₀@r²SCAN quasiparticle energies with their ground state, 2 runs (34 atoms): 3.7 min (4 k-points, 1,648 bands, 165 eV screening cutoff) and 12 min (24 k-points, 811 bands, 100 eV screening cutoff) on 16 vCPUs (Intel Xeon).", "G₀W₀@r²SCAN quasiparticle energies with their ground state (34 atoms, 4 k-points, 3,197 bands, 260 eV screening cutoff): 30 min on 60 vCPUs (Intel Xeon).", "r²SCAN+rVV10 single point with band energies (34 atoms, 32 k-points, bands at 6 k-points): 13 s on 16 vCPUs (Intel Xeon).", "Together these used 35 vCPU-hours."]}}